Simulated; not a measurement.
{"material": "PtBi", "structure_type": "space group P6_3/mmc", "space_group": "P6_3/mmc (194)", "method": "Plane-wave PAW DFT, on a perfect, fully ordered crystal. r²SCAN, PBEsol and RPBE each relaxed it at 0 K within its space group, and searched its primitive cell for a lower electronic or magnetic state. Each keeps its own lattice. The main method is r²SCAN, whose lattice and moments any further method takes, with no such search. Spin–orbit coupling is left out unless it's named. Each film or square line is a flawless single crystal at 295 K, with the bulk's bands, and with walls that are assumed to scatter every electron diffusely. Grain boundaries, liners, surface states and confinement are left out, so the narrowest widths only show that model's limit. It's solved in the relaxation-time approximation, in which each state takes the transport time of the nearest patch of the Fermi surface in the bulk's full Boltzmann solution for scattering by phonons. A mean is over 192 evenly spread orientations, as for long grains in series.", "lab_check": "This model passed its lab check on elemental metals' films. With diffuse faces the main method differed from 16 measured rises in resistivity of thin single-crystal films, of 6 elemental metals and nearly all from one laboratory, by 39% on average (12 too low), where our limit for passing is 50%, and gave about half of the one magnet's. It differed from 12 less certain values by a factor of 1.5 on average. An earlier study of this model missed a stricter limit on more films. Lines are unchecked. No compound has a firm check.", "conventional_cell_by_method": {"r²SCAN": {"a_A": 4.3787, "c_A": 5.5443}, "PBEsol": {"a_A": 4.361, "c_A": 5.492}, "RPBE": {"a_A": 4.4612, "c_A": 5.6152}}, "primitive_cell_in_r²SCAN": {"vectors_A": [[4.3787, 0.0, 0.0], [-2.1893, 3.7921, 0.0], [0.0, 0.0, 5.5443]], "fractional_sites": [["Pt", 0.0, 0.0, 0.0], ["Pt", 0.0, 0.0, 0.5], ["Bi", 0.3333, 0.6667, 0.25], ["Bi", 0.6667, 0.3333, 0.75]]}, "largest_difference_from_a_fuller_solution_on_the_Cartesian_axes_at_5_to_20_nm_percent": {"r²SCAN": 4.4, "PBEsol": 4.4, "RPBE": 4.1, "r²SCAN with spin–orbit coupling": 3.8}, "widths_nm": [2, 3, 4, 5, 7, 10, 15, 20, 30, 50], "mean_resistivity_uohm_cm": {"r²SCAN": {"bulk": 11.7, "film": [34.3, 27.5, 23.8, 21.5, 18.8, 16.6, 14.9, 14.0, 13.2, 12.5], "line": [61.9, 45.3, 36.9, 31.8, 26.0, 21.5, 18.1, 16.4, 14.7, 13.4]}, "PBEsol": {"bulk": 11.0, "film": [33.2, 26.5, 22.9, 20.7, 18.0, 15.9, 14.2, 13.4, 12.5, 11.9], "line": [60.5, 44.2, 35.9, 30.9, 25.1, 20.8, 17.4, 15.7, 14.0, 12.8]}, "RPBE": {"bulk": 12.7, "film": [36.2, 29.0, 25.2, 22.9, 20.0, 17.8, 16.0, 15.2, 14.3, 13.6], "line": [64.5, 47.3, 38.7, 33.4, 27.4, 22.8, 19.3, 17.5, 15.8, 14.5]}, "r²SCAN with spin–orbit coupling": {"bulk": 15.8, "film": [41.1, 33.3, 29.2, 26.6, 23.5, 21.2, 19.3, 18.3, 17.4, 16.7], "line": [70.9, 52.6, 43.4, 37.8, 31.3, 26.5, 22.7, 20.9, 19.1, 17.7]}}, "least_and_most_of_the_orientations_tried_in_r²SCAN_uohm_cm": {"film": {"5 nm": [17.3, 30.9], "10 nm": [14.3, 22.6], "20 nm": [12.3, 18.1]}, "line": {"5 nm": [26.2, 45.7], "10 nm": [19.0, 30.0], "20 nm": [14.6, 21.8]}}, "by_top_face_in_r²SCAN_uohm_cm": {"(0001), with the current along [11-20]": {"film": {"5 nm": 20.4, "10 nm": 15.5, "20 nm": 12.8}, "line": {"5 nm": 29.4, "10 nm": 19.5, "20 nm": 14.7}}, "(0001), with the current at right angles to [11-20]": {"film": {"5 nm": 20.4, "10 nm": 15.5, "20 nm": 12.8}, "line": {"5 nm": 28.4, "10 nm": 19.4, "20 nm": 14.8}}, "(10-10), with the current along [-12-10]": {"film": {"5 nm": 17.7, "10 nm": 14.3, "20 nm": 12.3}, "line": {"5 nm": 29.4, "10 nm": 19.5, "20 nm": 14.7}}, "(10-10), with the current at right angles to [-12-10]": {"film": {"5 nm": 27.3, "10 nm": 21.4, "20 nm": 17.8}, "line": {"5 nm": 45.6, "10 nm": 30.0, "20 nm": 21.8}}, "(11-20), with the current along [0001]": {"film": {"5 nm": 30.9, "10 nm": 22.6, "20 nm": 18.1}, "line": {"5 nm": 45.6, "10 nm": 30.0, "20 nm": 21.8}}, "(11-20), with the current at right angles to [0001]": {"film": {"5 nm": 19.8, "10 nm": 15.1, "20 nm": 12.6}, "line": {"5 nm": 28.4, "10 nm": 19.4, "20 nm": 14.8}}, "(10-11), with the current along [-12-10]": {"film": {"5 nm": 20.1, "10 nm": 15.1, "20 nm": 12.6}, "line": {"5 nm": 29.7, "10 nm": 19.7, "20 nm": 14.8}}, "(10-11), with the current at right angles to [-12-10]": {"film": {"5 nm": 23.7, "10 nm": 18.1, "20 nm": 15.4}, "line": {"5 nm": 38.2, "10 nm": 25.1, "20 nm": 18.7}}}, "mean_resistivity_of_a_10_nm_line": {"range_across_methods_as_percent_of_their_mean": 25.0, "over_copper's_in_the_same_functional": {"r²SCAN": 2.65, "PBEsol": 2.59, "RPBE": 2.63, "r²SCAN with spin–orbit coupling": 3.26}}, "mean_resistivity_of_a_5_nm_line": {"range_across_methods_as_percent_of_their_mean": 21.0, "over_copper's_in_the_same_functional": {"r²SCAN": 2.19, "PBEsol": 2.15, "RPBE": 2.17, "r²SCAN with spin–orbit coupling": 2.6}}, "run_times": ["r²SCAN relaxation of the crystal, with a search for lower electronic states, in the DFT code (4 atoms): 46 s on 32 vCPUs (AMD EPYC).", "PBEsol relaxation of the crystal, with a search for lower electronic states, in the DFT code (4 atoms): 34 s on 32 vCPUs (AMD EPYC 9755).", "RPBE relaxation of the crystal, with a search for lower electronic states, in the DFT code (4 atoms): 31 s on 32 vCPUs (Intel Xeon).", "r²SCAN phonons and phonon-limited resistivity, in the DFT code (4 atoms): 70 s on one H100.", "PBEsol phonons and phonon-limited resistivity, in the DFT code (4 atoms): 53 s on one H100.", "RPBE phonons and phonon-limited resistivity, in the DFT code (4 atoms): 53 s on one H100.", "r²SCAN with spin–orbit coupling phonons and phonon-limited resistivity, in the DFT code (4 atoms): 165 s on one H100."]}